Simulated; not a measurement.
{"formula": "AsS", "space_group": "Pbcn", "property": "point defect", "of": {"defect": "P on S's site", "site": ["S", "8d", 0.1161, 0.0672, 0.666]}, "method": {"name": "r²SCAN+rVV10 supercell at one k-point, searched from several starting structures in PBEsol, corrected for its size, and set against HSE06's band edges", "program": "VASP 6.6.1, with our DFT code for the band edges and the permittivity, and pydefect 0.10.1 for the correction", "known_error": "Twenty-four acceptors' levels were 0.26 eV from measured ones on average, and mostly too deep; formation energies were 0.5 eV off for Schottky and Frenkel pairs, nearly all in halides, and a like calculation of neutral oxygen vacancies was 0.8 eV off."}, "notes": ["Charges from +1 to −1 were calculated, in a supercell of 128 atoms whose images lie 12.8 Å apart. There, at one mean-value k-point, away from Γ, VASP relaxed twelve defect structures with PBEsol, and then, with r²SCAN+rVV10, the best at each charge that the defect held. A relaxation stops, often at its first step in the second functional, once it is predicted to gain under 4 meV more in the first or 8 meV in the second, and that gain is counted. One that runs out of steps may have up to 50 meV left. The size correction (after Kumagai and Oba) uses a static permittivity of 8.9 to 16.7 by axis. Of three sites it is on the one that is lowest at a charge of −1, by 0.21 and 0.22 eV in PBEsol. Its other charges were started only there, and on another site its levels may differ. Of the four sites that S has, only three were calculated."], "caution": "Some of these results are doubtful; see the notes after them.", "structure": {"cell": {"a": 7.481, "b": 10.343, "c": 18.463}, "sites": [["As", "8d", 0.1215, 0.1419, 0.202], ["As", "8d", 0.1283, 0.3723, 0.7936], ["As", "8d", 0.13, 0.0904, 0.9069], ["As", "8d", 0.1363, 0.393, 0.0338], ["S", "8d", 0.1124, 0.3903, 0.5431], ["S", "8d", 0.1161, 0.0672, 0.666], ["S", "8d", 0.1339, 0.1153, 0.4487], ["S", "8d", 0.1354, 0.4175, 0.3257]], "relaxed_in": "r²SCAN+rVV10", "starting_structure": "a calculated one from the Open Quantum Materials Database"}, "values": {"host_band_gap_eV": 1.21, "stable_charges": [1, -1], "further_charges_may_be_stable": true, "transition_levels": [{"charges": "+1/-1", "above_valence_band_eV": 0.11, "below_conduction_band_eV": 1.1}], "formation_energy_with_fermi_level_at_valence_band_top_eV": {"+1": 1.14, "-1": 1.36}, "formation_energy_with_fermi_level_in_mid_gap_eV": 0.76, "growth_for_these_energies": {"favours_the_defect": "most", "chemical_potentials_from_elements_at_0_K_eV": {"P": -0.23, "S": -0.3}, "in_equilibrium_with": ["the phases into which the crystal would decompose, in its place", "elemental As", "solid As₈S₉ from the Materials Project", "solid As₂P₂S₇ from the Materials Project"]}}, "ground_state": {"method": "r²SCAN+rVV10", "program": "our DFT code", "energy_above_hull_meV_per_atom": 24, "magnetic_order": "none"}, "notes_on_the_results": {"notes": ["Aligned by the mean electrostatic potential, HSE06's valence-band top lies 0.18 eV below r²SCAN+rVV10's, and its conduction-band bottom 0.29 eV above r²SCAN+rVV10's, whose gap is 0.74 eV with the supercell's settings. Unless it is said below, a deep level stays put while those edges move, so its depth changes by that edge's shift.", "The level (+1/−1) takes more than one electron at once, but there the charge 0 lies 0.05 eV higher by a hydrogen-like estimate, so near that a negative U isn't shown.", "At a charge of −1, it has 3 As at 2.32 to 2.47 Å, where S had 2 As at 2.26 to 2.29 Å. At a charge of +1, it has 1 S at 2.13 Å and 2 As at 2.34 Å, where S had 2 As at 2.26 to 2.29 Å, and lies 1.0 Å off the site, and one As atom has moved 0.7 Å away from the defect's site.", "These energies put the crystal 13 meV per atom above its competing phases of other formulas, which is within the functional's error, so it is taken as level with them, which narrows the chemical potentials' range or fixes them.", "The level (+1/−1) lies so near the valence-band top that the charge +1 may not be stable. Only the nearest neighbours are listed, so longer bonds may be left out.", "The remaining notes are on the crystal's structure and ground state.", "The crystal lies 24 meV per atom above another structure of this formula, a measured one (COD 4102905) in space group P2_1/c, made of separate As₄S₄ molecules.", "At its size, the gap in r²SCAN+rVV10 is typically 20 to 40% too narrow, by our tests, and can be under half the real one."]}, "run_times": {"this_property": ["Our DFT code, r²SCAN single point, 2 runs (64 atoms): 16 s (8 k-points) and 33 s (30 k-points) on 16 vCPUs (AMD EPYC).", "Our DFT code, r²SCAN single point with band energies, 5 runs (64 atoms): from 25 s (24 k-points, bands at 4 k-points) to 57 s (24 k-points, bands at 36 k-points) on 16 vCPUs (AMD EPYC), summing to 2.8 min.", "Our DFT code, HSE06 single point with band energies (64 atoms, 4 k-points, bands at 1 k-point): 9.2 min on 32 vCPUs (AMD EPYC).", "Our DFT code, r²SCAN DFPT Γ-point phonons, permittivity and Born charges with their ground state (64 atoms, 30 k-points, further k-points of its own for the field's response): 17 min on 16 vCPUs (AMD EPYC).", "pydefect, finite-size charge corrections, 11 runs: 3 s each on 4 vCPUs (AMD EPYC), summing to 33 s.", "Its runs, timed or not, include those on the perfect crystal, and any on an element, but not those behind its hull of competing phases."]}}